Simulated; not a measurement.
{"material": "β-Ga₂O₃/β-AlGaO₃ on β-Al₀.₂₅Ga₁.₇₅O₃(001)", "family": "junctions of β-Ga₂O₃'s alloys", "design": {"substrate": "beta-Al0.25Ga1.75O3", "face": "001", "first": "beta-Ga2O3", "second": "beta-AlGaO3"}, "junction": "β-Ga₂O₃/β-AlGaO₃ on β-Al₀.₂₅Ga₁.₇₅O₃(001)", "structure": "β-gallia", "substrate": "β-Al₀.₂₅Ga₁.₇₅O₃", "face": "(001)", "method": {"program": "dft", "version": "0.2.0 for most permittivities and relaxations of superlattices", "settings": "PAW at 520 eV. Each layer is relaxed in r²SCAN as a strained bulk crystal. Its band edges are those of a dielectric-dependent hybrid, which is PBE0 with its share of exact exchange set once to the inverse of the layer's electronic permittivity in r²SCAN. r²SCAN adds the shifts from a finer k-mesh and from spin–orbit coupling. The potentials at the atoms of an r²SCAN superlattice line up the two layers, whose middles are held while the interfaces relax, and the barriers are the mean of its two interfaces'."}, "check_against_measurements": {"summary": "The barrier for electrons was compared with 10 measured junctions of β-(Al,Ga)₂O₃ on β-Ga₂O₃ (Bhuiyan et al., 2020, 2021 and 2023; Wakabayashi et al., 2018), each a valence offset from photoemission plus measured gaps, with up to 52% Al, which was rounded to eighths. Its mean error was 0.07 eV in a value and 0.12 eV in a change between two junctions, but nine of the ten come from one laboratory and are uncertain by 0.15 to 0.2 eV, and four are on (100), which isn't offered here since its calculated value depends by up to 0.2 eV on where the alloy's cell is cut. The barrier for holes, on which the type of alignment rests, failed its check, and the face's effect, alloys with In or more Al, other substrates and the gaps are unchecked.", "properties": {"barrier for electrons": {"bar": "met", "least_change_taken_as_resolved": "0.2 eV"}}, "failed": {"barrier for holes": "an error in a change of 0.133 eV, against a bar of 0.06 and 0.125 for predicting no change"}}, "warnings": "An alloy is one small ordered cell, the interfaces are undoped, and the atoms don't vibrate. Whether a layer could be grown, or would relax its strain, separate or take another structure, is untested.", "definitions": "The barrier for electrons is the second layer's conduction edge less the first's, and that for holes is the first's valence edge less the second's. Of the four methods, the last is the result, and the only one that the check against measurements speaks of. The substrate only sets the lattice in the plane. Strain is positive under tension, against a lattice that in an alloy is interpolated linearly between calculated ones.", "barriers_from_the_first_layer_into_the_second_eV": {"r²SCAN": {"electrons": 0.795, "holes": -0.1}, "HSE06": {"electrons": 0.75, "holes": -0.077}, "dielectric-dependent hybrid": {"electrons": 0.875, "holes": 0.137}, "that hybrid with spin–orbit coupling": {"electrons": 0.874, "holes": 0.137}}, "calculated_alignment": "straddling (type I)", "layers": [{"material": "β-Ga₂O₃", "is_an_ordered_model_of_an_alloy": false, "strains_along_the_cell_vectors_in_the_plane_percent": [-0.46, -0.53], "principal_strains_in_the_plane_percent": [-0.53, -0.46], "strain_along_the_growth_percent": 0.3, "mean_bonds_A": {"Ga–O": 1.993, "Ga–O in tetrahedra": 1.842}, "electronic_permittivity_r2scan": 3.77, "share_of_exact_exchange": 0.266, "orbitals_of_the_edges_r2scan": {"valence": {"O 2p": 0.986, "Ga 3d": 0.007}, "conduction": {"O 2s": 0.32, "O 2p": 0.009, "Ga 4s": 0.657, "Ga 4p": 0.013}}, "gap_eV": {"r²SCAN": 3.073, "HSE06": 4.221, "dielectric-dependent hybrid": 5.102, "that hybrid with spin–orbit coupling": 5.102}, "structure_before_relaxing_A": {"symbols": ["O", "O", "O", "O", "O", "O", "O", "O", "O", "O", "O", "O", "Ga", "Ga", "Ga", "Ga", "Ga", "Ga", "Ga", "Ga"], "cell": [[12.198, 0.0, 0.0], [0.0, 3.023, 0.0], [-1.390733, 0.0, 5.657787]], "positions": [[1.859689, 0.0, 0.622357], [7.958689, 1.5115, 0.622357], [5.69279, 0.0, 1.454051], [11.79179, 1.5115, 1.454051], [9.479996, 0.0, 2.472453], [3.380996, 1.5115, 2.472453], [1.327271, 0.0, 3.185334], [7.426271, 1.5115, 3.185334], [5.114478, 0.0, 4.203736], [-0.984522, 1.5115, 4.203736], [8.947578, 0.0, 5.03543], [2.848578, 1.5115, 5.03543], [7.61399, 0.0, 1.776545], [1.51499, 1.5115, 1.776545], [3.193277, 0.0, 3.881242], [9.292277, 1.5115, 3.881242], [10.81508, 0.0, 1.159846], [4.71608, 1.5115, 1.159846], [-0.007813, 0.0, 4.49794], [6.091187, 1.5115, 4.49794]]}, "structure_after_relaxing_A": {"symbols": ["O", "O", "O", "O", "O", "O", "O", "O", "O", "O", "O", "O", "Ga", "Ga", "Ga", "Ga", "Ga", "Ga", "Ga", "Ga"], "cell": [[12.198, 0.0, 0.0], [0.0, 3.023, 0.0], [-1.383709, 0.0, 5.658251]], "positions": [[1.865232, 0.0, 0.620573], [7.964232, 1.5115, 0.620573], [5.696855, 0.0, 1.444126], [11.795855, 1.5115, 1.444126], [9.482894, 0.0, 2.473753], [3.383894, 1.5115, 2.473753], [1.331397, 0.0, 3.184498], [7.430397, 1.5115, 3.184498], [5.117436, 0.0, 4.214125], [-0.981564, 1.5115, 4.214125], [8.949059, 0.0, 5.037678], [2.850059, 1.5115, 5.037678], [7.598439, 0.0, 1.782496], [1.499439, 1.5115, 1.782496], [3.215851, 0.0, 3.875755], [9.314851, 1.5115, 3.875755], [10.798772, 0.0, 1.152471], [4.699772, 1.5115, 1.152471], [0.015518, 0.0, 4.50578], [6.114518, 1.5115, 4.50578]]}}, {"material": "β-AlGaO₃", "is_an_ordered_model_of_an_alloy": true, "strains_along_the_cell_vectors_in_the_plane_percent": [1.39, 1.65], "principal_strains_in_the_plane_percent": [1.39, 1.65], "strain_along_the_growth_percent": -0.97, "mean_bonds_A": {"Al–O": 1.947, "Ga–O in tetrahedra": 1.851}, "electronic_permittivity_r2scan": 3.36, "share_of_exact_exchange": 0.297, "orbitals_of_the_edges_r2scan": {"valence": {"O 2p": 0.981, "Ga 4p": 0.009}, "conduction": {"O 2s": 0.307, "O 2p": 0.056, "Al 3s": 0.206, "Ga 4s": 0.427}}, "gap_eV": {"r²SCAN": 3.768, "HSE06": 4.893, "dielectric-dependent hybrid": 6.113, "that hybrid with spin–orbit coupling": 6.114}, "structure_before_relaxing_A": {"symbols": ["O", "O", "O", "O", "O", "O", "O", "O", "O", "O", "O", "O", "Al", "Al", "Al", "Al", "Ga", "Ga", "Ga", "Ga"], "cell": [[12.198, 0.0, 0.0], [0.0, 3.023, 0.0], [-1.363095, 0.0, 5.496079]], "positions": [[1.86273, 0.0, 0.604569], [7.96173, 1.5115, 0.604569], [5.699893, 0.0, 1.412492], [11.798893, 1.5115, 1.412492], [9.492074, 0.0, 2.401786], [3.393074, 1.5115, 2.401786], [1.342832, 0.0, 3.094292], [7.441832, 1.5115, 3.094292], [5.135013, 0.0, 4.083587], [-0.963987, 1.5115, 4.083587], [8.972176, 0.0, 4.89151], [2.873176, 1.5115, 4.89151], [7.622668, 0.0, 1.725769], [1.523668, 1.5115, 1.725769], [3.212237, 0.0, 3.77031], [9.311237, 1.5115, 3.77031], [10.820746, 0.0, 1.126696], [4.721746, 1.5115, 1.126696], [0.01416, 0.0, 4.369383], [6.11316, 1.5115, 4.369383]]}, "structure_after_relaxing_A": {"symbols": ["O", "O", "O", "O", "O", "O", "O", "O", "O", "O", "O", "O", "Al", "Al", "Al", "Al", "Ga", "Ga", "Ga", "Ga"], "cell": [[12.198, 0.0, 0.0], [0.0, 3.023, 0.0], [-1.43253, 0.0, 5.492399]], "positions": [[1.799682, 0.0, 0.635936], [7.898682, 1.5115, 0.635936], [5.748732, 0.0, 1.43948], [11.847732, 1.5115, 1.43948], [9.422649, -0.0, 2.391968], [3.323649, 1.5115, 2.391968], [1.342821, 0.0, 3.100431], [7.441821, 1.5115, 3.100431], [5.016738, -0.0, 4.052919], [-1.082262, 1.5115, 4.052919], [8.965788, 0.0, 4.856462], [2.866788, 1.5115, 4.856462], [7.59958, 0.0, 1.737063], [1.50058, 1.5115, 1.737063], [3.16589, -0.0, 3.755336], [9.26489, 1.5115, 3.755336], [10.828073, 0.0, 1.144033], [4.729073, 1.5115, 1.144033], [-0.062603, -0.0, 4.348366], [6.036397, 1.5115, 4.348366]]}}], "superlattice": {"thicknesses_A": {"β-AlGaO₃": 13.7, "β-Ga₂O₃": 14.1}, "atoms_held": [1, 4, 7, 10, 13, 16, 19, 21, 23, 25, 26, 28, 31, 34, 37, 39, 41, 44, 46, 48, 51, 53, 54, 56, 58, 60, 63, 66, 69, 72, 75, 78, 80, 82, 85, 88, 91, 93, 95, 98], "structure_before_relaxing_A": {"symbols": ["O", "O", "O", "O", "O", "O", "O", "O", "O", "O", "O", "O", "O", "O", "O", "O", "O", "O", "O", "O", "O", "O", "O", "O", "O", "O", "O", "O", "O", "O", "Al", "Al", "Al", "Al", "Al", "Al", "Al", "Al", "Al", "Al", "Ga", "Ga", "Ga", "Ga", "Ga", "Ga", "Ga", "Ga", "Ga", "Ga", "O", "O", "O", "O", "O", "O", "O", "O", "O", "O", "O", "O", "O", "O", "O", "O", "O", "O", "O", "O", "O", "O", "O", "O", "O", "O", "O", "O", "O", "O", "Ga", "Ga", "Ga", "Ga", "Ga", "Ga", "Ga", "Ga", "Ga", "Ga", "Ga", "Ga", "Ga", "Ga", "Ga", "Ga", "Ga", "Ga", "Ga", "Ga"], "cell": [[12.198, 0.0, 0.0], [0.0, 3.023, 0.0], [5.157402, 0.0, 27.876625]], "positions": [[1.799682, 0.0, 0.635936], [12.565152, 0.0, 6.128335], [11.132622, 0.0, 11.620734], [7.898682, 1.5115, 0.635936], [6.466152, 1.5115, 6.128335], [5.033622, 1.5115, 11.620734], [5.748732, 0.0, 1.43948], [4.316202, 0.0, 6.931879], [2.883672, 0.0, 12.424278], [11.847732, 1.5115, 1.43948], [10.415202, 1.5115, 6.931879], [8.982672, 1.5115, 12.424278], [9.422649, 0.0, 2.391968], [7.990119, 0.0, 7.884367], [6.557589, 0.0, 13.376766], [3.323649, 1.5115, 2.391968], [1.891119, 1.5115, 7.884367], [12.656589, 1.5115, 13.376766], [1.342821, 0.0, 3.100431], [12.108291, 0.0, 8.59283], [7.441821, 1.5115, 3.100431], [6.009291, 1.5115, 8.59283], [5.016738, 0.0, 4.052919], [3.584208, 0.0, 9.545318], [11.115738, 1.5115, 4.052919], [9.683208, 1.5115, 9.545318], [8.965788, 0.0, 4.856462], [7.533258, 0.0, 10.348861], [2.866788, 1.5115, 4.856462], [13.632258, 1.5115, 10.348861], [7.59958, 0.0, 1.737063], [6.16705, 0.0, 7.229462], [4.73452, 0.0, 12.721861], [1.50058, 1.5115, 1.737063], [12.26605, 1.5115, 7.229462], [10.83352, 1.5115, 12.721861], [3.16589, 0.0, 3.755336], [1.73336, 0.0, 9.247735], [9.26489, 1.5115, 3.755336], [7.83236, 1.5115, 9.247735], [10.828073, 0.0, 1.144033], [9.395543, 0.0, 6.636432], [7.963013, 0.0, 12.128831], [4.729073, 1.5115, 1.144033], [3.296543, 1.5115, 6.636432], [14.062013, 1.5115, 12.128831], [12.135397, 0.0, 4.348366], [10.702867, 0.0, 9.840765], [6.036397, 1.5115, 4.348366], [4.603867, 1.5115, 9.840765], [9.790053, 0.0, 17.180696], [8.406344, 0.0, 22.838947], [3.691053, 1.5115, 17.180696], [14.505344, 1.5115, 22.838947], [13.621676, 0.0, 18.004249], [12.237967, 0.0, 23.6625], [7.522676, 1.5115, 18.004249], [6.138967, 1.5115, 23.6625], [5.209715, 0.0, 19.033876], [16.024006, 0.0, 24.692127], [11.308715, 1.5115, 19.033876], [9.925006, 1.5115, 24.692127], [10.639927, 0.0, 14.08637], [9.256218, 0.0, 19.744621], [7.872509, 0.0, 25.402872], [4.540927, 1.5115, 14.08637], [15.355218, 1.5115, 19.744621], [13.971509, 1.5115, 25.402872], [14.425966, 0.0, 15.115997], [13.042257, 0.0, 20.774248], [11.658548, 0.0, 26.432499], [8.326966, 1.5115, 15.115997], [6.943257, 1.5115, 20.774248], [5.559548, 1.5115, 26.432499], [6.059589, 0.0, 15.93955], [4.67588, 0.0, 21.597801], [15.490171, 0.0, 27.256052], [12.158589, 1.5115, 15.93955], [10.77488, 1.5115, 21.597801], [9.391171, 1.5115, 27.256052], [15.52326, 0.0, 18.342619], [14.139551, 0.0, 24.00087], [9.42426, 1.5115, 18.342619], [8.040551, 1.5115, 24.00087], [12.524381, 0.0, 14.777627], [11.140672, 0.0, 20.435878], [9.756963, 0.0, 26.094129], [6.425381, 1.5115, 14.777627], [5.041672, 1.5115, 20.435878], [15.855963, 1.5115, 26.094129], [6.525593, 0.0, 17.712594], [5.141884, 0.0, 23.370845], [12.624593, 1.5115, 17.712594], [11.240884, 1.5115, 23.370845], [9.324048, 0.0, 15.407652], [7.940339, 0.0, 21.065903], [6.55663, 0.0, 26.724154], [3.225048, 1.5115, 15.407652], [14.039339, 1.5115, 21.065903], [12.65563, 1.5115, 26.724154]]}, "structure_after_relaxing_A": {"symbols": ["O", "O", "O", "O", "O", "O", "O", "O", "O", "O", "O", "O", "O", "O", "O", "O", "O", "O", "O", "O", "O", "O", "O", "O", "O", "O", "O", "O", "O", "O", "Al", "Al", "Al", "Al", "Al", "Al", "Al", "Al", "Al", "Al", "Ga", "Ga", "Ga", "Ga", "Ga", "Ga", "Ga", "Ga", "Ga", "Ga", "O", "O", "O", "O", "O", "O", "O", "O", "O", "O", "O", "O", "O", "O", "O", "O", "O", "O", "O", "O", "O", "O", "O", "O", "O", "O", "O", "O", "O", "O", "Ga", "Ga", "Ga", "Ga", "Ga", "Ga", "Ga", "Ga", "Ga", "Ga", "Ga", "Ga", "Ga", "Ga", "Ga", "Ga", "Ga", "Ga", "Ga", "Ga"], "cell": [[12.198, 0.0, 0.0], [0.0, 3.023, 0.0], [5.157402, 0.0, 27.876625]], "positions": [[1.803017, 0.0, 0.637146], [12.565152, 0.0, 6.128335], [11.121781, 0.0, 11.624093], [7.902017, 1.5115, 0.637146], [6.466152, 1.5115, 6.128335], [5.022781, 1.5115, 11.624093], [5.748695, 0.0, 1.425473], [4.316202, 0.0, 6.931879], [2.873196, 0.0, 12.437989], [11.847695, 1.5115, 1.425473], [10.415202, 1.5115, 6.931879], [8.972196, 1.5115, 12.437989], [9.422669, 0.0, 2.395279], [7.990119, 0.0, 7.884367], [6.559302, 0.0, 13.362174], [3.323669, 1.5115, 2.395279], [1.891119, 1.5115, 7.884367], [12.658302, 1.5115, 13.362174], [1.3412, 0.0, 3.098441], [12.108291, 0.0, 8.59283], [7.4402, 1.5115, 3.098441], [6.009291, 1.5115, 8.59283], [5.017717, 0.0, 4.04779], [3.584208, 0.0, 9.545318], [11.116717, 1.5115, 4.04779], [9.683208, 1.5115, 9.545318], [8.965788, 0.0, 4.856462], [7.534082, 0.0, 10.346843], [2.866788, 1.5115, 4.856462], [13.633082, 1.5115, 10.346843], [7.601245, 0.0, 1.732929], [6.16705, 0.0, 7.229462], [4.723126, 0.0, 12.72757], [1.502245, 1.5115, 1.732929], [12.26605, 1.5115, 7.229462], [10.822126, 1.5115, 12.72757], [3.164893, 0.0, 3.755702], [1.73336, 0.0, 9.247735], [9.263893, 1.5115, 3.755702], [7.83236, 1.5115, 9.247735], [10.825454, 0.0, 1.147487], [9.395543, 0.0, 6.636432], [7.967114, 0.0, 12.125258], [4.726454, 1.5115, 1.147487], [3.296543, 1.5115, 6.636432], [14.066114, 1.5115, 12.125258], [12.135397, 0.0, 4.348366], [10.703297, 0.0, 9.841921], [6.036397, 1.5115, 4.348366], [4.604297, 1.5115, 9.841921], [9.792384, 0.0, 17.179942], [8.406344, 0.0, 22.838947], [3.693384, 1.5115, 17.179942], [14.505344, 1.5115, 22.838947], [13.621676, 0.0, 18.004249], [12.239336, 0.0, 23.656259], [7.522676, 1.5115, 18.004249], [6.140336, 1.5115, 23.656259], [5.209715, 0.0, 19.033876], [16.02302, 0.0, 24.689799], [11.308715, 1.5115, 19.033876], [9.92402, 1.5115, 24.689799], [10.643721, 0.0, 14.074718], [9.256218, 0.0, 19.744621], [7.874752, 0.0, 25.407449], [4.544721, 1.5115, 14.074718], [15.355218, 1.5115, 19.744621], [13.973752, 1.5115, 25.407449], [14.420326, 0.0, 15.130858], [13.042257, 0.0, 20.774248], [11.661572, 0.0, 26.414079], [8.321326, 1.5115, 15.130858], [6.943257, 1.5115, 20.774248], [5.562572, 1.5115, 26.414079], [6.05455, 0.0, 15.941766], [4.67588, 0.0, 21.597801], [15.497392, 0.0, 27.257261], [12.15355, 1.5115, 15.941766], [10.77488, 1.5115, 21.597801], [9.398392, 1.5115, 27.257261], [15.52326, 0.0, 18.342619], [14.139025, 0.0, 24.001891], [9.42426, 1.5115, 18.342619], [8.040025, 1.5115, 24.001891], [12.518846, 0.0, 14.782811], [11.140672, 0.0, 20.435878], [9.760501, 0.0, 26.090575], [6.419846, 1.5115, 14.782811], [5.041672, 1.5115, 20.435878], [15.859501, 1.5115, 26.090575], [6.525851, 0.0, 17.713941], [5.141884, 0.0, 23.370845], [12.624851, 1.5115, 17.713941], [11.240884, 1.5115, 23.370845], [9.332038, 0.0, 15.404526], [7.940339, 0.0, 21.065903], [6.555386, 0.0, 26.727699], [3.233038, 1.5115, 15.404526], [14.039339, 1.5115, 21.065903], [12.654386, 1.5115, 26.727699]]}}, "run_times": ["r²SCAN relaxation of a strained layer in the DFT code, 2 runs (20 atoms): 18 to 36 s each on 16 vCPUs (AMD EPYC, Intel Xeon).", "r²SCAN bands and permittivity of a strained layer in the DFT code, 2 runs (20 atoms): 70 to 74 s each on 16 vCPUs (AMD EPYC).", "r²SCAN, HSE06, dielectric-dependent hybrid and spin–orbit levels of a strained layer in the DFT code, 2 runs (20 atoms): 44 to 90 s each on 16 vCPUs (AMD EPYC).", "r²SCAN relaxation of the superlattice (100 atoms): 66 s on 16 vCPUs (AMD EPYC)."]}